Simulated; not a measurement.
{"formula": "La3AuO6", "space_group": "P2/m", "property": "relaxed structure and formation energy", "method": {"name": "r²SCAN", "program": "our DFT code", "known_error": "On oxides and halides in our tests, it missed measured formation enthalpies by 0.07 eV per atom and volumes by 1% on average. Its competing phases and elements may have used one too. Put on one zero, their energies agreed within 0.13 meV per atom in nine of ten, but about one magnetic run in fifty ended in another state."}, "notes": ["The values with spin–orbit coupling rest on a further run, with no atom moved. All the others leave it out. In our tests on six compounds, our DFT code and VASP differed by 0.01 eV per atom on average in the coupling's effect on the formation energy.", "The hull is built from a list of measured and predicted phases of these elements, in the same method. Most of those were relaxed by a learned potential and then loosely by DFT, which in a few left the potential's cell as it was.", "In our tests the cohesive energies of 22 transition metals missed by 0.4 eV per atom on average, and a compound carries its elements' errors in proportion.", "A label such as La1 counts that element's sites, in the structure's order.", "The formation energy is relative to double hcp La, fcc Au and O₂ molecules.", "In our tests on compounds of Rh, Ir, Pd, Pt or Au with oxygen or a halogen, the gap in r²SCAN was typically 30 to 50% narrower than HSE06's, which may itself be too wide."], "values": {"formation_energy_eV_per_atom": -2.917, "energy_above_hull_meV_per_atom": 0, "cohesive_energy_eV_per_atom": 6.14, "band_gap_eV": 2.19, "gap_is_direct": true, "least_direct_gap_eV": 2.19, "density_g_per_cm3": 7.59, "volume_Å3_per_atom": 15.54, "magnetic_order": "none", "formation_energy_with_spin_orbit_eV_per_atom": -2.928, "band_gap_with_spin_orbit_eV": 2.16, "least_direct_gap_with_spin_orbit_eV": 2.2, "dimensions_of_bonding": 3, "is_polar": false, "nearest_neighbours_Å": {"Au–O": 2.01, "La–O": 2.33}, "neighbours": {"La1": "8 O (4 at 2.47 and 4 at 2.67 Å) [LaO₈ cube]", "La2": "8 O (6 at 2.33 to 2.50 and 2 at 3.04 Å) [LaO₈ cube]", "Au": "4 O at 2.01 Å [AuO₄ square]", "O1": "4 La (2 at 2.33 and 2 at 2.47 Å)", "O2": "1 Au at 2.01 Å and 4 La (3 at 2.49 to 2.67 and 1 at 3.04 Å)"}, "shortest_distances_of_other_pairs_Å": {"La–Au": 3.46, "La–La": 3.49, "Au–Au": 3.99}, "lowest_mixture_of_other_formulas": [{"formula": "La4Au2O9", "space_group": "Pbcn", "share_of_atoms": 0.75, "formation_energy_eV_per_atom": -2.635, "structure_is_from": "the Materials Project"}, {"formula": "La2O3", "space_group": "P-3m1", "share_of_atoms": 0.25, "formation_energy_eV_per_atom": -3.683, "structure_is_from": "the Materials Project"}], "energy_above_that_mixture_meV_per_atom": -20}, "structure": {"cell": {"a": 3.993, "b": 5.75, "c": 6.978, "beta": 104.17}, "sites": [["La", "1a", 0, 0, 0], ["La", "2n", 0.3859, 0.5, 0.726], ["Au", "1c", 0, 0, 0.5], ["O", "2j", 0.5, 0.2536, 0], ["O", "4o", 0.1378, 0.2494, 0.3335]], "relaxed_in": "r²SCAN", "before_relaxation": {"source": "a calculated one, made by putting other elements into a structure from the Materials Project or the Crystallography Open Database and relaxing it with the learned potential PET-OMat", "space_group": "P-1", "cell": {"a": 3.932, "b": 5.772, "c": 7.243, "alpha": 91.36, "beta": 102.53, "gamma": 90.78}, "sites": [["La", "1a", 0, 0, 0], ["La", "2i", 0.3935, 0.4774, 0.7315], ["Au", "1b", 0, 0, 0.5], ["O", "2i", 0.1226, 0.7846, 0.3014], ["O", "2i", 0.1424, 0.2839, 0.3701], ["O", "2i", 0.4901, 0.7442, 0.9873]]}}, "notes_on_the_results": {"notes": ["DFT reaches this structure both by itself and after a learned potential has taken the relaxation's first steps. No distortion of lower symmetry was looked for, except any that an order of spins or orbitals brings, so the crystal may be unstable against one.", "The crystal's relaxation began in space group P-1 with 10 atoms in the primitive cell, and ended within 0.03 Å of the higher symmetry of space group P2/m.", "Through its 8 O, La1 shares edges with 10 La and 2 Au, and corners with 4 La. Through its 8 O, La2 shares faces with 2 La, edges with 7 La and 2 Au, and corners with 2 La and 2 Au. Through its 4 O, Au shares edges with 6 La, and corners with 4 La.", "Another structure of this formula, one built by analogy with a form of Sm₃AuO₆, in space group P-1, lies 1 meV per atom above the crystal, which counts as a tie, and has nearly the same volume.", "The relaxed crystal is itself among the listed phases, one built by analogy with a form of Sm₃AuO₆.", "No moments survive from a start with parallel spins.", "The band gap is direct, at the zone-boundary point k = (0, 0.5, 0.5). The valence bands are as high at the zone-boundary point k = (0.5, 0.5, −0.5), to within 0.01 eV. Here k is in the reciprocal axes of the conventional cell."]}, "run_times": {"relaxation_and_ground_state": ["The learned potential PET-MAD, first guess at the structure, which DFT may not use (10 atoms): 10 s on 4 vCPUs (AMD EPYC).", "Our DFT code, r²SCAN single point, 3 runs (10 atoms): from 6 s (40 k-points) to 24 s (60 k-points, spin-polarised) on 4 vCPUs (AMD EPYC), summing to 51 s.", "Our DFT code, r²SCAN relaxation, 3 runs (10 atoms): from 8 s (60 k-points, 6 steps) to 15 s (256 k-points, 2 steps) on 16 vCPUs (AMD EPYC), summing to 33 s.", "Our DFT code, r²SCAN relaxation (10 atoms, 40 k-points, 6 steps): 22 s on 4 vCPUs (AMD EPYC).", "Our DFT code, r²SCAN single point with band energies (10 atoms, 60 k-points, bands at 224 k-points): 10 s on 16 vCPUs (AMD EPYC).", "Our DFT code, r²SCAN single point with band energies, 2 runs (10 atoms, 60 k-points): 12 s (bands at 31 k-points) and 12 s (bands at 30 k-points) on 4 vCPUs (AMD EPYC).", "Our DFT code, r²SCAN+SOC single point with band energies (10 atoms, 40 k-points, bands at 12 k-points): 11 s on 16 vCPUs (AMD EPYC).", "Together these used 22 vCPU-minutes."]}}